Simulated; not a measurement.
{"formula": "SrGeSe3", "space_group": "P2_1/c", "property": "refractive index and optical absorption", "method": {"name": "r²SCAN+rVV10 by independent particles, moved to HSE06's gap, without excitons, local fields, phonons or spin–orbit coupling", "program": "dft", "known_error": "In our tests on 54 crystals with direct gaps over 1.2 eV, it missed the refractive index measured below the gap by 3% on average, while Abbe numbers were about a quarter too high, and absorption near the edge was often only half the measured."}, "notes": ["The onsets share the error of HSE06's gap. In our tests on 150 semiconductors to which it gave 1 to 4 eV, HSE06 missed the measured gap by 0.3 eV on average, and was up to about 1 eV too narrow in ionic ones."], "caution": "The crystal's structure or ground state is in some doubt; see the notes after the results.", "structure": {"cell": {"a": 9.452, "b": 6.203, "c": 11.971, "beta": 129.88}, "sites": [["Sr", "4e", 0.0332, 0.2358, 0.148], ["Ge", "4e", 0.4889, 0.6844, 0.9066], ["Se", "4e", 0.1842, 0.7165, 0.21], ["Se", "4e", 0.2158, 0.1999, -0.0063], ["Se", "4e", 0.5043, 0.7004, 0.1149]], "relaxed_in": "r²SCAN+rVV10", "starting_structure": "a calculated one from the Alexandria database"}, "values": {"refractive_index_at_long_wavelengths": 2.83, "electronic_permittivity": 8.29, "refractive_index_at_589_nm": 3.33, "refractive_index_at_589_nm_by_polarisation": {"at 3° from c": 2.67, "along b": 2.68, "nearly perpendicular to the bc plane": 4.63}, "birefringence_at_long_wavelengths": 1.12, "birefringence_at_589_nm": 1.962, "abbe_number": null, "onset_of_direct_absorption_at_1_per_μm_eV": 1.6, "onset_above_band_gap_eV": 0.3, "onset_of_direct_absorption_at_10_per_μm_eV": 2.06, "direct_absorption_at_589_nm_per_μm": 12, "efficiency_of_an_ideal_solar_cell_0.5_μm_thick_by_direct_absorption_percent": 23.1}, "ground_state": {"method": "r²SCAN+rVV10", "program": "dft", "energy_above_hull_meV_per_atom": 77, "magnetic_order": "none"}, "notes_on_the_results": {"notes": ["Every transition is moved up by 0.42 eV, which makes the least direct gap 1.60 eV, as in HSE06. The band gap in HSE06 is 1.29 eV, and without phonons nothing is absorbed between the two.", "The transition across r²SCAN+rVV10's least direct gap, at Γ, is allowed: its Kane energy 2|p|²/m is 6.45 eV, as a mean over polarisations.", "Some polarisation reaches 1 per μm at 1.60 eV, and at 2.21 eV all of them do, a spread of 0.62 eV. The first polarisation lies perpendicular to the bc plane and the last along b, 90° apart.", "Up to 9 eV, the mean ε₂, smoothed by 0.1 eV, has peaks of 7.1 at 2.5 eV and 11 at 6.1 eV.", "Light of 589 nm lies above the direct gap, so the index there is the real part of a complex one, which we haven't tested and which can change fast with the wavelength. The mean index doesn't rise from 656 nm to 486, where it is 3.25 and 3.06, so it has no Abbe number.", "The mean indices, the absorption, its onsets and the efficiency are from n and k averaged over the three principal polarisations, whose permittivities are the eigenvalues of the complex tensor. The electronic permittivity is the mean of those eigenvalues in the static limit, and so needn't be the mean index squared. At 589 nm the three polarisations have indices of 2.67, 2.68 and 4.63, and coefficients 4πk/λ of 1.3, 0.39 and 35 per μm. The onsets that are given for single polarisations are for linear ones, which needn't be these. Where the polarisations differ much, a real film or powder can be far from their mean, depending on its grains' size and orientation.", "Sunlight (AM1.5G) offers 36.0 mA/cm² above the band gap of 1.29 eV, of which a film 500 nm thick on a mirror, with no reflection at its front, absorbs 25.4 by direct transitions. With only the radiative loss of a perfect absorber with that gap, a film's efficiency would be 23.1%. With so indirect a gap a real film also absorbs with a phonon's help, as silicon does, and could be far more efficient.", "The remaining notes are on the crystal's structure and ground state.", "At its size, the gap in r²SCAN+rVV10 is typically 20 to 40% too narrow, by our tests, and can be under half the real one."]}, "run_times": {"this_property": ["HSE06 single point with band energies (20 atoms, 45 k-points, bands at 9 k-points): 73 s on 32 vCPUs (Intel Xeon).", "r²SCAN+rVV10 single point with independent-particle optics (20 atoms, 60 k-points, 30-point k-mesh for the optics, 261 bands, k·p interpolation between the k-points): 91 s on 16 vCPUs (Intel Xeon).", "r²SCAN+rVV10 single point with independent-particle optics (20 atoms, 60 k-points, 1 k-point for the optics, 51 empty bands): 28 s on 16 vCPUs (Intel Xeon).", "Together these used 71 vCPU-minutes."]}}